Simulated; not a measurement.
{"material": "amorphous In₀.₆Sc₀.₄O₁.₅ on GaN", "family": "amorphous insulators on GaN and silicon carbide", "design": {"channel": "GaN", "host": "In", "guest": "Sc", "share": 0.4, "nitrogen": 0}, "what": "one periodic stack of amorphous In₀.₆Sc₀.₄O₁.₅ and GaN(0001), with two interfaces", "formula": "Ga120In29Sc19H18N120O81", "method": "Quenched from the melt with the learned potential PET-MAD, and partly relaxed in r²SCAN with the channel's inner planes held. The barriers use this stack's line-up, HSE06 edges for the channel, and dielectric-dependent PBE0 edges for the vibrating glass. The channel is two mirrored halves, whose backs are capped with hydrogen and face each other across a gap.", "check_against_measurements": {"summary": "Barriers for holes were compared with 18 photoemission values from three groups, mostly of simple oxides on GaN. A change of insulator within one group's values was 0.63 eV off, against 1.03 eV for predicting no change, but among the metal oxides alone it was hardly better than predicting no change. Barriers for electrons failed the same check (1.6 eV off, no better than no change), and oxynitrides, the interface's own dipole and the other properties are unchecked.", "properties": {"barrier for holes": {"bar": "missed, with an error in a change of 0.63 eV, where 0.5 was allowed and predicting no change gives 1.03", "least_change_taken_as_resolved": "0.65 eV"}}, "failed": {"barrier for electrons": "an error in a change of 1.63 eV, against a bar of 0.50 and 1.60 for predicting no change"}}, "known_limit": "Against 12 measured cases on GaN and SiC, ten of this method's conduction edges were within about 0.8 eV, as often high as low. MgO's was about 3 eV too low, and that of an oxide of Al and Ti 1.5 eV too high. So a change in the barrier for electrons between insulators was no better than predicting none.", "caveats": ["By our own rule, a cell is partly crystallised if its cations' strongest Bragg peak is over half a perfect crystal's. Glassy ones have 0.15 to 0.4 of it, and some lie between.", "The hybrid's gaps of these glasses can miss those of real films by about 2 eV either way. Silica's is 9.9 eV against a measured 8.9 (Afanas'ev and Stesmans, 2000), and MgO's barriers on GaN are 2.3 eV for holes and 0.1 for electrons, against a measured 1.2 and 2.8 (Supardan and colleagues, 2019)."], "quench_ps": 13.8, "partly_crystallised": false, "strongest_bragg_peak_of_the_cations": 0.309, "barriers_ev": {"electrons": -0.717, "holes": 1.187}, "r2scan_gap_at_one_k_point_ev": 2.028, "largest_force_left_ev_angstrom": 0.035, "structure_from_learned_potential": {"lattice_angstrom": [[9.567, 5.524, 0.0], [-9.567, 5.524, 0.0], [0.0, 0.0, 47.242]], "sites_fractional": [["Ga", 0.0088, 0.5002, 0.5936], ["Ga", 0.1718, 0.8338, 0.5936], ["Ga", 0.0057, 0.0009, 0.5959], ["Ga", 0.1743, 0.3343, 0.5958], ["Ga", 0.341, 0.6674, 0.5939], ["Ga", 0.338, 0.1673, 0.5935], ["Ga", 0.5081, 0.5023, 0.5943], ["Ga", 0.6732, 0.8355, 0.5939], ["Ga", 0.5055, 0.0006, 0.595], ["Ga", 0.6736, 0.3347, 0.593], ["Ga", 0.8412, 0.6685, 0.5927], ["Ga", 0.8421, 0.1685, 0.5943], ["N", 0.174, 0.6678, 0.5803], ["N", 0.3398, 0.0009, 0.5805], ["N", 0.1718, 0.1688, 0.5807], ["N", 0.3401, 0.5005, 0.581], ["N", 0.5053, 0.8346, 0.5804], ["N", 0.506, 0.3348, 0.5806], ["N", 0.6724, 0.6679, 0.5801], ["N", 0.8397, 0.0011, 0.5809], ["N", 0.6727, 0.167, 0.5808], ["N", 0.8409, 0.5002, 0.5802], ["N", 0.0062, 0.8352, 0.58], ["N", 0.0084, 0.3343, 0.5804], ["Ga", 0.1677, 0.6668, 0.5391], ["Ga", 0.3344, 0.0001, 0.5392], ["Ga", 0.1668, 0.167, 0.5395], ["Ga", 0.3337, 0.4996, 0.5395], ["Ga", 0.5006, 0.8336, 0.5392], ["Ga", 0.5005, 0.3336, 0.5391], ["Ga", 0.667, 0.6667, 0.539], ["Ga", 0.8345, 0.0002, 0.5395], ["Ga", 0.6673, 0.1662, 0.5394], ["Ga", 0.8345, 0.5, 0.5389], ["Ga", 0.001, 0.8343, 0.5391], ["Ga", 0.0014, 0.3333, 0.5393], ["N", 0.0, 0.5, 0.5254], ["N", 0.1667, 0.8333, 0.5254], ["N", 0.0, 0.0, 0.5254], ["N", 0.1667, 0.3333, 0.5254], ["N", 0.3333, 0.6667, 0.5254], ["N", 0.3333, 0.1667, 0.5254], ["N", 0.5, 0.5, 0.5254], ["N", 0.6667, 0.8333, 0.5254], ["N", 0.5, 0.0, 0.5254], ["N", 0.6667, 0.3333, 0.5254], ["N", 0.8333, 0.6667, 0.5254], ["N", 0.8333, 0.1667, 0.5254], ["Ga", 0.0, 0.5, 0.484], ["Ga", 0.1667, 0.8333, 0.484], ["Ga", 0.0, 0.0, 0.484], ["Ga", 0.1667, 0.3333, 0.484], ["Ga", 0.3333, 0.6667, 0.484], ["Ga", 0.3333, 0.1667, 0.484], ["Ga", 0.5, 0.5, 0.484], ["Ga", 0.6667, 0.8333, 0.484], ["Ga", 0.5, 0.0, 0.484], ["Ga", 0.6667, 0.3333, 0.484], ["Ga", 0.8333, 0.6667, 0.484], ["Ga", 0.8333, 0.1667, 0.484], ["N", 0.1667, 0.6667, 0.4704], ["N", 0.3333, 1.0, 0.4704], ["N", 0.1667, 0.1667, 0.4704], ["N", 0.3333, 0.5, 0.4704], ["N", 0.5, 0.8333, 0.4704], ["N", 0.5, 0.3333, 0.4704], ["N", 0.6667, 0.6667, 0.4704], ["N", 0.8333, 1.0, 0.4704], ["N", 0.6667, 0.1667, 0.4704], ["N", 0.8333, 0.5, 0.4704], ["N", 0.0, 0.8333, 0.4704], ["N", 1.0, 0.3333, 0.4704], ["Ga", 0.1667, 0.6667, 0.429], ["Ga", 0.3333, 1.0, 0.429], ["Ga", 0.1667, 0.1667, 0.429], ["Ga", 0.3333, 0.5, 0.429], ["Ga", 0.5, 0.8333, 0.429], ["Ga", 0.5, 0.3333, 0.429], ["Ga", 0.6667, 0.6667, 0.429], ["Ga", 0.8333, 1.0, 0.429], ["Ga", 0.6667, 0.1667, 0.429], ["Ga", 0.8333, 0.5, 0.429], ["Ga", 0.0, 0.8333, 0.429], ["Ga", 1.0, 0.3333, 0.429], ["N", 0.0, 0.5, 0.4154], ["N", 0.1667, 0.8333, 0.4154], ["N", 0.0, 0.0, 0.4154], ["N", 0.1667, 0.3333, 0.4154], ["N", 0.3333, 0.6667, 0.4154], ["N", 0.3333, 0.1667, 0.4154], ["N", 0.5, 0.5, 0.4154], ["N", 0.6667, 0.8333, 0.4154], ["N", 0.5, 0.0, 0.4154], ["N", 0.6667, 0.3333, 0.4154], ["N", 0.8333, 0.6667, 0.4154], ["N", 0.8333, 0.1667, 0.4154], ["Ga", 0.0, 0.5, 0.374], ["Ga", 0.1667, 0.8333, 0.374], ["Ga", 0.0, 0.0, 0.374], ["Ga", 0.1667, 0.3333, 0.374], ["Ga", 0.3333, 0.6667, 0.374], ["Ga", 0.3333, 0.1667, 0.374], ["Ga", 0.5, 0.5, 0.374], ["Ga", 0.6667, 0.8333, 0.374], ["Ga", 0.5, 0.0, 0.374], ["Ga", 0.6667, 0.3333, 0.374], ["Ga", 0.8333, 0.6667, 0.374], ["Ga", 0.8333, 0.1667, 0.374], ["N", 0.1667, 0.6667, 0.3605], ["N", 0.3333, 1.0, 0.3605], ["N", 0.1667, 0.1667, 0.3605], ["N", 0.3333, 0.5, 0.3605], ["N", 0.5, 0.8333, 0.3605], ["N", 0.5, 0.3333, 0.3605], ["N", 0.6667, 0.6667, 0.3605], ["N", 0.8333, 1.0, 0.3605], ["N", 0.6667, 0.1667, 0.3605], ["N", 0.8333, 0.5, 0.3605], ["N", 0.0, 0.8333, 0.3605], ["N", 1.0, 0.3333, 0.3605], ["H", 0.3333, 1.0, 0.3389], ["H", 0.1667, 0.1667, 0.3389], ["H", 0.3333, 0.5, 0.3389], ["H", 0.5, 0.8333, 0.3389], ["H", 0.6667, 0.6667, 0.3389], ["H", 0.6667, 0.1667, 0.3389], ["H", 0.8333, 0.5, 0.3389], ["H", 0.0, 0.8333, 0.3389], ["H", 1.0, 0.3333, 0.3389], ["Ga", 0.9989, 0.4988, 0.9991], ["Ga", 0.1658, 0.8319, 0.9998], ["Ga", 0.0005, 0.0001, 0.0018], ["Ga", 0.1672, 0.3333, 0.9998], ["Ga", 0.3327, 0.6672, 0.9994], ["Ga", 0.3345, 0.1663, 0.9998], ["Ga", 0.4966, 0.4956, 0.0023], ["Ga", 0.6631, 0.8299, 0.0017], ["Ga", 0.4989, 0.0004, 0.9982], ["Ga", 0.6657, 0.3318, 0.9972], ["Ga", 0.8346, 0.6654, 0.001], ["Ga", 0.8327, 0.1708, 0.0006], ["N", 0.1643, 0.6653, 0.0134], ["N", 0.3318, 0.9988, 0.0132], ["N", 0.1683, 0.1676, 0.0137], ["N", 0.3322, 0.5011, 0.0142], ["N", 0.4983, 0.834, 0.0133], ["N", 0.5009, 0.33, 0.0137], ["N", 0.666, 0.6642, 0.0141], ["N", 0.8316, 0.0005, 0.0135], ["N", 0.6641, 0.1661, 0.0131], ["N", 0.8316, 0.4963, 0.0131], ["N", 1.0, 0.8328, 0.0141], ["N", 0.0012, 0.3342, 0.0135], ["Ga", 0.1662, 0.6663, 0.0546], ["Ga", 0.3334, 0.9998, 0.0545], ["Ga", 0.1677, 0.1675, 0.0549], ["Ga", 0.3329, 0.5005, 0.055], ["Ga", 0.4991, 0.8337, 0.0546], ["Ga", 0.5008, 0.3323, 0.0548], ["Ga", 0.6669, 0.6663, 0.0553], ["Ga", 0.8332, 0.0005, 0.055], ["Ga", 0.6657, 0.1666, 0.0543], ["Ga", 0.8329, 0.4985, 0.0544], ["Ga", 0.0005, 0.8331, 0.0551], ["Ga", 0.0006, 0.3339, 0.0547], ["N", 0.0, 0.5, 0.0685], ["N", 0.1667, 0.8333, 0.0685], ["N", 0.0, 0.0, 0.0685], ["N", 0.1667, 0.3333, 0.0685], ["N", 0.3333, 0.6667, 0.0685], ["N", 0.3333, 0.1667, 0.0685], ["N", 0.5, 0.5, 0.0685], ["N", 0.6667, 0.8333, 0.0685], ["N", 0.5, 0.0, 0.0685], ["N", 0.6667, 0.3333, 0.0685], ["N", 0.8333, 0.6667, 0.0685], ["N", 0.8333, 0.1667, 0.0685], ["Ga", 0.0, 0.5, 0.11], ["Ga", 0.1667, 0.8333, 0.11], ["Ga", 0.0, 0.0, 0.11], ["Ga", 0.1667, 0.3333, 0.11], ["Ga", 0.3333, 0.6667, 0.11], ["Ga", 0.3333, 0.1667, 0.11], ["Ga", 0.5, 0.5, 0.11], ["Ga", 0.6667, 0.8333, 0.11], ["Ga", 0.5, 0.0, 0.11], ["Ga", 0.6667, 0.3333, 0.11], ["Ga", 0.8333, 0.6667, 0.11], ["Ga", 0.8333, 0.1667, 0.11], ["N", 0.1667, 0.6667, 0.1235], ["N", 0.3333, 1.0, 0.1235], ["N", 0.1667, 0.1667, 0.1235], ["N", 0.3333, 0.5, 0.1235], ["N", 0.5, 0.8333, 0.1235], ["N", 0.5, 0.3333, 0.1235], ["N", 0.6667, 0.6667, 0.1235], ["N", 0.8333, 1.0, 0.1235], ["N", 0.6667, 0.1667, 0.1235], ["N", 0.8333, 0.5, 0.1235], ["N", 0.0, 0.8333, 0.1235], ["N", 1.0, 0.3333, 0.1235], ["Ga", 0.1667, 0.6667, 0.1649], ["Ga", 0.3333, 1.0, 0.1649], ["Ga", 0.1667, 0.1667, 0.1649], ["Ga", 0.3333, 0.5, 0.1649], ["Ga", 0.5, 0.8333, 0.1649], ["Ga", 0.5, 0.3333, 0.1649], ["Ga", 0.6667, 0.6667, 0.1649], ["Ga", 0.8333, 1.0, 0.1649], ["Ga", 0.6667, 0.1667, 0.1649], ["Ga", 0.8333, 0.5, 0.1649], ["Ga", 0.0, 0.8333, 0.1649], ["Ga", 1.0, 0.3333, 0.1649], ["N", 0.0, 0.5, 0.1785], ["N", 0.1667, 0.8333, 0.1785], ["N", 0.0, 0.0, 0.1785], ["N", 0.1667, 0.3333, 0.1785], ["N", 0.3333, 0.6667, 0.1785], ["N", 0.3333, 0.1667, 0.1785], ["N", 0.5, 0.5, 0.1785], ["N", 0.6667, 0.8333, 0.1785], ["N", 0.5, 0.0, 0.1785], ["N", 0.6667, 0.3333, 0.1785], ["N", 0.8333, 0.6667, 0.1785], ["N", 0.8333, 0.1667, 0.1785], ["Ga", 0.0, 0.5, 0.2199], ["Ga", 0.1667, 0.8333, 0.2199], ["Ga", 0.0, 0.0, 0.2199], ["Ga", 0.1667, 0.3333, 0.2199], ["Ga", 0.3333, 0.6667, 0.2199], ["Ga", 0.3333, 0.1667, 0.2199], ["Ga", 0.5, 0.5, 0.2199], ["Ga", 0.6667, 0.8333, 0.2199], ["Ga", 0.5, 0.0, 0.2199], ["Ga", 0.6667, 0.3333, 0.2199], ["Ga", 0.8333, 0.6667, 0.2199], ["Ga", 0.8333, 0.1667, 0.2199], ["N", 0.1667, 0.6667, 0.2335], ["N", 0.3333, 1.0, 0.2335], ["N", 0.1667, 0.1667, 0.2335], ["N", 0.3333, 0.5, 0.2335], ["N", 0.5, 0.8333, 0.2335], ["N", 0.5, 0.3333, 0.2335], ["N", 0.6667, 0.6667, 0.2335], ["N", 0.8333, 1.0, 0.2335], ["N", 0.6667, 0.1667, 0.2335], ["N", 0.8333, 0.5, 0.2335], ["N", 0.0, 0.8333, 0.2335], ["N", 1.0, 0.3333, 0.2335], ["H", 0.3333, 1.0, 0.255], ["H", 0.1667, 0.1667, 0.255], ["H", 0.3333, 0.5, 0.255], ["H", 0.5, 0.8333, 0.255], ["H", 0.6667, 0.6667, 0.255], ["H", 0.6667, 0.1667, 0.255], ["H", 0.8333, 0.5, 0.255], ["H", 0.0, 0.8333, 0.255], ["H", 1.0, 0.3333, 0.255], ["In", 0.3475, 0.4978, 0.6603], ["O", 0.3501, 0.8087, 0.6819], ["In", 0.1558, 0.006, 0.9389], ["O", 0.6608, 0.6496, 0.9017], ["O", 0.886, 0.0203, 0.7426], ["Sc", 0.7116, 0.6981, 0.656], ["O", 0.7393, 0.2389, 0.7426], ["Sc", 0.163, 0.9522, 0.8785], ["O", 0.5714, 0.3827, 0.7344], ["O", 0.6671, 0.3205, 0.9582], ["O", 0.8374, 0.1723, 0.9613], ["Sc", 0.9072, 0.7114, 0.7118], ["O", 0.4261, 0.5442, 0.7432], ["O", 0.9972, 0.0071, 0.9626], ["O", 0.8229, 0.4744, 0.7946], ["In", 0.0089, 0.1785, 0.887], ["O", 0.4873, 0.3336, 0.9063], ["O", 0.036, 0.6686, 0.6846], ["O", 0.3491, 0.6705, 0.6338], ["O", 0.4536, 0.5009, 0.855], ["O", 0.0783, 0.4052, 0.7447], ["O", 0.6388, 0.9954, 0.6862], ["Sc", 0.4609, 0.2052, 0.8178], ["O", 0.6421, 0.8109, 0.8595], ["In", 0.5038, 0.1673, 0.9314], ["O", 0.4946, 0.4828, 0.9635], ["O", 0.2425, 0.2321, 0.7464], ["O", 0.2767, 0.0409, 0.6905], ["Sc", 0.729, 0.3607, 0.7124], ["O", 0.0409, 0.8624, 0.7374], ["In", 0.78, 0.2926, 0.8315], ["Sc", 0.4312, 0.9944, 0.6985], ["In", 0.2727, 0.4904, 0.8316], ["O", 0.6671, 0.169, 0.907], ["O", 0.3428, 0.1618, 0.6327], ["O", 0.5588, 0.2079, 0.6865], ["In", 0.4167, 0.7082, 0.7623], ["O", 0.7819, 0.6454, 0.8522], ["O", 0.8505, 0.3463, 0.6799], ["In", 0.5882, 0.0765, 0.7659], ["O", 0.2997, 0.1194, 0.8492], ["O", 0.5348, 0.6675, 0.6808], ["O", 0.1607, 0.663, 0.9145], ["O", 0.3187, 0.6694, 0.9608], ["In", 0.5034, 0.3218, 0.6555], ["Sc", 0.1298, 0.9714, 0.8191], ["O", 0.5832, 0.8967, 0.7574], ["O", 0.8337, 0.6633, 0.9619], ["O", 0.8608, 0.1892, 0.633], ["O", 0.8971, 0.256, 0.8004], ["O", 0.018, 0.3589, 0.9076], ["O", 0.4302, 0.6137, 0.8011], ["O", 0.6785, 0.3363, 0.6331], ["O", 0.0129, 0.003, 0.8615], ["O", 0.3382, 0.5003, 0.9136], ["In", 0.68, 0.4703, 0.8819], ["O", 0.3005, 0.044, 0.7943], ["O", 0.6717, 0.8258, 0.9623], ["O", 0.3128, 0.9945, 0.9116], ["O", 0.4054, 0.3739, 0.6884], ["Sc", 0.4543, 0.6562, 0.8856], ["O", 0.8588, 0.502, 0.9055], ["O", 0.2403, 0.7201, 0.7489], ["In", 0.0572, 0.2148, 0.7333], ["Sc", 0.5172, 0.8296, 0.6575], ["Sc", 0.5635, 0.5537, 0.7136], ["Sc", 0.3411, 0.3471, 0.9372], ["Sc", 0.3444, 0.3928, 0.7741], ["O", 0.7596, 0.6977, 0.797], ["O", 0.007, 0.8424, 0.9091], ["In", 0.8953, 0.8648, 0.7683], ["O", 0.4095, 0.0399, 0.7395], ["Sc", 0.0167, 0.3194, 0.6603], ["O", 0.273, 0.6159, 0.863], ["O", 0.4849, 0.0022, 0.9595], ["O", 0.1516, 0.2964, 0.8551], ["O", 0.0416, 0.7973, 0.793], ["O", 0.3343, 0.1743, 0.9599], ["O", 0.9973, 0.4943, 0.9594], ["O", 0.4953, 0.8398, 0.9034], ["O", 0.1808, 0.3472, 0.6351], ["O", 0.188, 0.3511, 0.9611], ["O", 0.6192, 0.3204, 0.8495], ["In", 0.2104, 0.89, 0.7616], ["O", 0.185, 0.3396, 0.8002], ["In", 0.3745, 0.2103, 0.719], ["Sc", 0.179, 0.5009, 0.9379], ["O", 0.9951, 0.0224, 0.8005], ["In", 0.8319, 0.3239, 0.9326], ["In", 0.6898, 0.1661, 0.6559], ["O", 0.1816, 0.8358, 0.6328], ["In", 0.6841, 0.5118, 0.7713], ["O", 0.8362, 0.6587, 0.6315], ["In", 0.8105, 0.9834, 0.7013], ["In", 0.8354, 0.8252, 0.8792], ["In", 0.1096, 0.573, 0.7175], ["In", 0.6559, 0.6464, 0.9442], ["O", 0.0262, 0.0003, 0.6337], ["O", 0.5963, 0.1474, 0.8061], ["O", 0.9541, 0.4956, 0.8431], ["O", 0.4955, 0.3779, 0.7944], ["In", 0.6659, 0.0072, 0.8822], ["O", 0.0937, 0.8129, 0.8483], ["O", 0.8377, 0.1547, 0.8558], ["Sc", 0.8283, 0.0026, 0.9472], ["O", 0.6679, 0.8235, 0.633], ["Sc", 0.0042, 0.1831, 0.8204], ["Sc", 0.1887, 0.6851, 0.6561], ["Sc", 0.1783, 0.998, 0.6521], ["In", 0.9087, 0.3865, 0.7675], ["In", 0.8634, 0.5162, 0.6552], ["O", 0.1572, 0.8333, 0.9604], ["O", 0.9881, 0.1791, 0.6914], ["In", 0.0655, 0.537, 0.8792], ["O", 0.1745, 0.5046, 0.6814], ["O", 0.8325, 0.9971, 0.9053], ["In", 0.3341, 0.2938, 0.8735], ["O", 0.0258, 0.509, 0.6331], ["O", 0.7201, 0.5328, 0.6856], ["O", 0.5173, 0.5013, 0.6342], ["O", 0.9028, 0.5266, 0.7328], ["O", 0.5261, 0.9959, 0.634], ["In", 0.3488, 0.8365, 0.9331], ["Sc", 0.9291, 0.6504, 0.8235], ["In", 0.6132, 0.6615, 0.8277], ["O", 0.8393, 0.823, 0.6872], ["O", 0.1873, 0.1767, 0.9083], ["O", 0.7416, 0.672, 0.7394], ["In", 0.9876, 0.6678, 0.935]]}, "structure_after_r2scan": {"lattice_angstrom": [[9.567, 5.524, 0.0], [-9.567, 5.524, 0.0], [0.0, 0.0, 47.242]], "sites_fractional": [["Ga", 0.0056, 0.4996, 0.5935], ["Ga", 0.1692, 0.834, 0.5934], ["Ga", 0.0029, 0.0006, 0.5956], ["Ga", 0.1706, 0.3334, 0.5955], ["Ga", 0.3376, 0.6668, 0.5938], ["Ga", 0.3354, 0.1669, 0.5935], ["Ga", 0.5047, 0.5014, 0.5942], ["Ga", 0.6701, 0.8348, 0.5939], ["Ga", 0.5027, 0.9996, 0.5946], ["Ga", 0.6703, 0.3337, 0.5929], ["Ga", 0.8382, 0.6678, 0.5926], ["Ga", 0.8389, 0.168, 0.5942], ["N", 0.1712, 0.6676, 0.5804], ["N", 0.3373, 0.0008, 0.5804], ["N", 0.1695, 0.1684, 0.5807], ["N", 0.3372, 0.5, 0.581], ["N", 0.5026, 0.8336, 0.5804], ["N", 0.5034, 0.3344, 0.5806], ["N", 0.6696, 0.6673, 0.5802], ["N", 0.8368, 0.0008, 0.5809], ["N", 0.67, 0.1665, 0.5807], ["N", 0.838, 0.4994, 0.5802], ["N", 0.0035, 0.8347, 0.58], ["N", 0.0054, 0.3339, 0.5804], ["Ga", 0.1674, 0.667, 0.539], ["Ga", 0.3341, 0.0002, 0.5392], ["Ga", 0.1666, 0.167, 0.5395], ["Ga", 0.3334, 0.4996, 0.5394], ["Ga", 0.5003, 0.8335, 0.5392], ["Ga", 0.5002, 0.3335, 0.539], ["Ga", 0.6668, 0.6668, 0.539], ["Ga", 0.8342, 0.0002, 0.5395], ["Ga", 0.6671, 0.1662, 0.5393], ["Ga", 0.8342, 0.5, 0.5389], ["Ga", 0.0007, 0.8342, 0.539], ["Ga", 0.001, 0.3333, 0.5392], ["N", 0.0, 0.5, 0.5254], ["N", 0.1667, 0.8333, 0.5254], ["N", 0.0, 0.0, 0.5254], ["N", 0.1667, 0.3333, 0.5254], ["N", 0.3333, 0.6667, 0.5254], ["N", 0.3333, 0.1667, 0.5254], ["N", 0.5, 0.5, 0.5254], ["N", 0.6667, 0.8333, 0.5254], ["N", 0.5, 0.0, 0.5254], ["N", 0.6667, 0.3333, 0.5254], ["N", 0.8333, 0.6667, 0.5254], ["N", 0.8333, 0.1667, 0.5254], ["Ga", 0.0, 0.5, 0.484], ["Ga", 0.1667, 0.8333, 0.484], ["Ga", 0.0, 0.0, 0.484], ["Ga", 0.1667, 0.3333, 0.484], ["Ga", 0.3333, 0.6667, 0.484], ["Ga", 0.3333, 0.1667, 0.484], ["Ga", 0.5, 0.5, 0.484], ["Ga", 0.6667, 0.8333, 0.484], ["Ga", 0.5, 0.0, 0.484], ["Ga", 0.6667, 0.3333, 0.484], ["Ga", 0.8333, 0.6667, 0.484], ["Ga", 0.8333, 0.1667, 0.484], ["N", 0.1667, 0.6667, 0.4704], ["N", 0.3333, 1.0, 0.4704], ["N", 0.1667, 0.1667, 0.4704], ["N", 0.3333, 0.5, 0.4704], ["N", 0.5, 0.8333, 0.4704], ["N", 0.5, 0.3333, 0.4704], ["N", 0.6667, 0.6667, 0.4704], ["N", 0.8333, 1.0, 0.4704], ["N", 0.6667, 0.1667, 0.4704], ["N", 0.8333, 0.5, 0.4704], ["N", 0.0, 0.8333, 0.4704], ["N", 1.0, 0.3333, 0.4704], ["Ga", 0.1667, 0.6667, 0.429], ["Ga", 0.3333, 1.0, 0.429], ["Ga", 0.1667, 0.1667, 0.429], ["Ga", 0.3333, 0.5, 0.429], ["Ga", 0.5, 0.8333, 0.429], ["Ga", 0.5, 0.3333, 0.429], ["Ga", 0.6667, 0.6667, 0.429], ["Ga", 0.8333, 1.0, 0.429], ["Ga", 0.6667, 0.1667, 0.429], ["Ga", 0.8333, 0.5, 0.429], ["Ga", 0.0, 0.8333, 0.429], ["Ga", 1.0, 0.3333, 0.429], ["N", 0.0, 0.5, 0.4154], ["N", 0.1667, 0.8333, 0.4154], ["N", 0.0, 0.0, 0.4154], ["N", 0.1667, 0.3333, 0.4154], ["N", 0.3333, 0.6667, 0.4154], ["N", 0.3333, 0.1667, 0.4154], ["N", 0.5, 0.5, 0.4154], ["N", 0.6667, 0.8333, 0.4154], ["N", 0.5, 0.0, 0.4154], ["N", 0.6667, 0.3333, 0.4154], ["N", 0.8333, 0.6667, 0.4154], ["N", 0.8333, 0.1667, 0.4154], ["Ga", 0.0, 0.5, 0.374], ["Ga", 0.1667, 0.8333, 0.374], ["Ga", 0.0, 0.0, 0.374], ["Ga", 0.1667, 0.3333, 0.374], ["Ga", 0.3333, 0.6667, 0.374], ["Ga", 0.3333, 0.1667, 0.374], ["Ga", 0.5, 0.5, 0.374], ["Ga", 0.6667, 0.8333, 0.374], ["Ga", 0.5, 0.0, 0.374], ["Ga", 0.6667, 0.3333, 0.374], ["Ga", 0.8333, 0.6667, 0.374], ["Ga", 0.8333, 0.1667, 0.374], ["N", 0.1667, 0.6667, 0.3605], ["N", 0.3333, 1.0, 0.3605], ["N", 0.1667, 0.1667, 0.3605], ["N", 0.3333, 0.5, 0.3605], ["N", 0.5, 0.8333, 0.3605], ["N", 0.5, 0.3333, 0.3605], ["N", 0.6667, 0.6667, 0.3605], ["N", 0.8333, 1.0, 0.3605], ["N", 0.6667, 0.1667, 0.3605], ["N", 0.8333, 0.5, 0.3605], ["N", 0.0, 0.8333, 0.3605], ["N", 1.0, 0.3333, 0.3605], ["H", 0.3333, 1.0, 0.3389], ["H", 0.1667, 0.1667, 0.3389], ["H", 0.3333, 0.5, 0.3389], ["H", 0.5, 0.8333, 0.3389], ["H", 0.6667, 0.6667, 0.3389], ["H", 0.6667, 0.1667, 0.3389], ["H", 0.8333, 0.5, 0.3389], ["H", 0.0, 0.8333, 0.3389], ["H", 1.0, 0.3333, 0.3389], ["Ga", 0.9951, 0.4988, 0.999], ["Ga", 0.162, 0.832, 0.9997], ["Ga", 0.9969, 0.0004, 0.0018], ["Ga", 0.1639, 0.3339, 0.9999], ["Ga", 0.3285, 0.6668, 0.999], ["Ga", 0.3308, 0.1664, 0.9997], ["Ga", 0.4931, 0.4957, 0.0021], ["Ga", 0.6598, 0.8304, 0.0018], ["Ga", 0.495, 0.0004, 0.9979], ["Ga", 0.6619, 0.3315, 0.9973], ["Ga", 0.8307, 0.6654, 0.0009], ["Ga", 0.8295, 0.1711, 0.0006], ["N", 0.1609, 0.6655, 0.0132], ["N", 0.3285, 0.9991, 0.0131], ["N", 0.1651, 0.1679, 0.0136], ["N", 0.3293, 0.5016, 0.014], ["N", 0.4945, 0.8339, 0.013], ["N", 0.4976, 0.3304, 0.0135], ["N", 0.6627, 0.6644, 0.0139], ["N", 0.8285, 0.001, 0.0135], ["N", 0.6608, 0.1659, 0.013], ["N", 0.8282, 0.4966, 0.0129], ["N", 0.9965, 0.833, 0.0139], ["N", 0.998, 0.3346, 0.0134], ["Ga", 0.1658, 0.6663, 0.0545], ["Ga", 0.333, 0.9999, 0.0544], ["Ga", 0.1673, 0.1675, 0.0549], ["Ga", 0.3325, 0.5006, 0.055], ["Ga", 0.4985, 0.8337, 0.0546], ["Ga", 0.5003, 0.3324, 0.0547], ["Ga", 0.6665, 0.6663, 0.0553], ["Ga", 0.8328, 0.0006, 0.055], ["Ga", 0.6652, 0.1665, 0.0543], ["Ga", 0.8325, 0.4986, 0.0544], ["Ga", 0.0001, 0.8331, 0.0551], ["Ga", 0.0001, 0.334, 0.0548], ["N", 0.0, 0.5, 0.0685], ["N", 0.1667, 0.8333, 0.0685], ["N", 0.0, 0.0, 0.0685], ["N", 0.1667, 0.3333, 0.0685], ["N", 0.3333, 0.6667, 0.0685], ["N", 0.3333, 0.1667, 0.0685], ["N", 0.5, 0.5, 0.0685], ["N", 0.6667, 0.8333, 0.0685], ["N", 0.5, 0.0, 0.0685], ["N", 0.6667, 0.3333, 0.0685], ["N", 0.8333, 0.6667, 0.0685], ["N", 0.8333, 0.1667, 0.0685], ["Ga", 0.0, 0.5, 0.11], ["Ga", 0.1667, 0.8333, 0.11], ["Ga", 0.0, 0.0, 0.11], ["Ga", 0.1667, 0.3333, 0.11], ["Ga", 0.3333, 0.6667, 0.11], ["Ga", 0.3333, 0.1667, 0.11], ["Ga", 0.5, 0.5, 0.11], ["Ga", 0.6667, 0.8333, 0.11], ["Ga", 0.5, 0.0, 0.11], ["Ga", 0.6667, 0.3333, 0.11], ["Ga", 0.8333, 0.6667, 0.11], ["Ga", 0.8333, 0.1667, 0.11], ["N", 0.1667, 0.6667, 0.1235], ["N", 0.3333, 1.0, 0.1235], ["N", 0.1667, 0.1667, 0.1235], ["N", 0.3333, 0.5, 0.1235], ["N", 0.5, 0.8333, 0.1235], ["N", 0.5, 0.3333, 0.1235], ["N", 0.6667, 0.6667, 0.1235], ["N", 0.8333, 1.0, 0.1235], ["N", 0.6667, 0.1667, 0.1235], ["N", 0.8333, 0.5, 0.1235], ["N", 0.0, 0.8333, 0.1235], ["N", 1.0, 0.3333, 0.1235], ["Ga", 0.1667, 0.6667, 0.1649], ["Ga", 0.3333, 1.0, 0.1649], ["Ga", 0.1667, 0.1667, 0.1649], ["Ga", 0.3333, 0.5, 0.1649], ["Ga", 0.5, 0.8333, 0.1649], ["Ga", 0.5, 0.3333, 0.1649], ["Ga", 0.6667, 0.6667, 0.1649], ["Ga", 0.8333, 1.0, 0.1649], ["Ga", 0.6667, 0.1667, 0.1649], ["Ga", 0.8333, 0.5, 0.1649], ["Ga", 0.0, 0.8333, 0.1649], ["Ga", 1.0, 0.3333, 0.1649], ["N", 0.0, 0.5, 0.1785], ["N", 0.1667, 0.8333, 0.1785], ["N", 0.0, 0.0, 0.1785], ["N", 0.1667, 0.3333, 0.1785], ["N", 0.3333, 0.6667, 0.1785], ["N", 0.3333, 0.1667, 0.1785], ["N", 0.5, 0.5, 0.1785], ["N", 0.6667, 0.8333, 0.1785], ["N", 0.5, 0.0, 0.1785], ["N", 0.6667, 0.3333, 0.1785], ["N", 0.8333, 0.6667, 0.1785], ["N", 0.8333, 0.1667, 0.1785], ["Ga", 0.0, 0.5, 0.2199], ["Ga", 0.1667, 0.8333, 0.2199], ["Ga", 0.0, 0.0, 0.2199], ["Ga", 0.1667, 0.3333, 0.2199], ["Ga", 0.3333, 0.6667, 0.2199], ["Ga", 0.3333, 0.1667, 0.2199], ["Ga", 0.5, 0.5, 0.2199], ["Ga", 0.6667, 0.8333, 0.2199], ["Ga", 0.5, 0.0, 0.2199], ["Ga", 0.6667, 0.3333, 0.2199], ["Ga", 0.8333, 0.6667, 0.2199], ["Ga", 0.8333, 0.1667, 0.2199], ["N", 0.1667, 0.6667, 0.2335], ["N", 0.3333, 1.0, 0.2335], ["N", 0.1667, 0.1667, 0.2335], ["N", 0.3333, 0.5, 0.2335], ["N", 0.5, 0.8333, 0.2335], ["N", 0.5, 0.3333, 0.2335], ["N", 0.6667, 0.6667, 0.2335], ["N", 0.8333, 1.0, 0.2335], ["N", 0.6667, 0.1667, 0.2335], ["N", 0.8333, 0.5, 0.2335], ["N", 0.0, 0.8333, 0.2335], ["N", 1.0, 0.3333, 0.2335], ["H", 0.3333, 1.0, 0.255], ["H", 0.1667, 0.1667, 0.255], ["H", 0.3333, 0.5, 0.255], ["H", 0.5, 0.8333, 0.255], ["H", 0.6667, 0.6667, 0.255], ["H", 0.6667, 0.1667, 0.255], ["H", 0.8333, 0.5, 0.255], ["H", 0.0, 0.8333, 0.255], ["H", 1.0, 0.3333, 0.255], ["In", 0.3385, 0.4957, 0.6601], ["O", 0.3419, 0.8081, 0.6817], ["In", 0.1453, 0.0048, 0.9388], ["O", 0.6456, 0.6463, 0.9014], ["O", 0.8706, 0.0131, 0.7416], ["Sc", 0.7, 0.6915, 0.6553], ["O", 0.7251, 0.2359, 0.7431], ["Sc", 0.1484, 0.9514, 0.8783], ["O", 0.5582, 0.3785, 0.734], ["O", 0.6566, 0.319, 0.9581], ["O", 0.8294, 0.1714, 0.9612], ["Sc", 0.8971, 0.708, 0.7116], ["O", 0.4158, 0.5429, 0.7434], ["O", 0.989, 0.0065, 0.9626], ["O", 0.8073, 0.4723, 0.7943], ["In", 0.9927, 0.1752, 0.8865], ["O", 0.4729, 0.3305, 0.906], ["O", 0.0262, 0.6651, 0.6845], ["O", 0.3409, 0.6688, 0.6337], ["O", 0.436, 0.4976, 0.8547], ["O", 0.0655, 0.4023, 0.7449], ["O", 0.6309, 0.9924, 0.6859], ["Sc", 0.4436, 0.2012, 0.818], ["O", 0.6247, 0.8077, 0.8591], ["In", 0.4916, 0.1653, 0.9314], ["O", 0.4854, 0.4844, 0.9631], ["O", 0.2279, 0.23, 0.7461], ["O", 0.2676, 0.038, 0.6908], ["Sc", 0.7169, 0.3566, 0.7124], ["O", 0.0287, 0.8592, 0.7373], ["In", 0.7636, 0.2894, 0.8315], ["Sc", 0.4216, 0.9921, 0.699], ["In", 0.2535, 0.4855, 0.8314], ["O", 0.6538, 0.1665, 0.9069], ["O", 0.3376, 0.1616, 0.6328], ["O", 0.5496, 0.2034, 0.6863], ["In", 0.4032, 0.7052, 0.7625], ["O", 0.7645, 0.6413, 0.8518], ["O", 0.842, 0.344, 0.68], ["In", 0.5758, 0.0737, 0.7666], ["O", 0.2824, 0.1175, 0.8491], ["O", 0.525, 0.6643, 0.6806], ["O", 0.1479, 0.6598, 0.9143], ["O", 0.3085, 0.6661, 0.9604], ["In", 0.4984, 0.3221, 0.656], ["Sc", 0.1119, 0.9676, 0.819], ["O", 0.5715, 0.893, 0.7598], ["O", 0.8251, 0.6626, 0.9617], ["O", 0.8531, 0.1878, 0.633], ["O", 0.8799, 0.2532, 0.8001], ["O", 0.0031, 0.3554, 0.9074], ["O", 0.4109, 0.6067, 0.8009], ["O", 0.6718, 0.3343, 0.633], ["O", 0.9958, 0.9991, 0.8608], ["O", 0.3219, 0.4936, 0.9128], ["In", 0.6647, 0.4676, 0.8819], ["O", 0.2844, 0.0381, 0.7947], ["O", 0.6663, 0.827, 0.9623], ["O", 0.2994, 0.9928, 0.9113], ["O", 0.3948, 0.3708, 0.6883], ["Sc", 0.4371, 0.6525, 0.8852], ["O", 0.8453, 0.5002, 0.9053], ["O", 0.2268, 0.7163, 0.7491], ["In", 0.0403, 0.2099, 0.7339], ["Sc", 0.5092, 0.8283, 0.6572], ["Sc", 0.5511, 0.5506, 0.7133], ["Sc", 0.3313, 0.3464, 0.9373], ["Sc", 0.3269, 0.3902, 0.7739], ["O", 0.7399, 0.6936, 0.7965], ["O", 0.9926, 0.8405, 0.909], ["In", 0.8788, 0.8593, 0.7678], ["O", 0.3977, 0.0371, 0.74], ["Sc", 0.0089, 0.3175, 0.6602], ["O", 0.2555, 0.6116, 0.8628], ["O", 0.4751, 0.0003, 0.9593], ["O", 0.1349, 0.2925, 0.8548], ["O", 0.0238, 0.7936, 0.7929], ["O", 0.3252, 0.1733, 0.9597], ["O", 0.9873, 0.4926, 0.9593], ["O", 0.4769, 0.8358, 0.9027], ["O", 0.173, 0.3471, 0.6348], ["O", 0.1783, 0.3498, 0.9611], ["O", 0.6033, 0.3191, 0.8493], ["In", 0.1972, 0.8868, 0.7616], ["O", 0.1669, 0.3342, 0.8], ["In", 0.3604, 0.2067, 0.7192], ["Sc", 0.1662, 0.4971, 0.9377], ["O", 0.9789, 0.0198, 0.7996], ["In", 0.8196, 0.3218, 0.9326], ["In", 0.6812, 0.1637, 0.6558], ["O", 0.1757, 0.8364, 0.6326], ["In", 0.6659, 0.5066, 0.7713], ["O", 0.8287, 0.6558, 0.6313], ["In", 0.8045, 0.9798, 0.6995], ["In", 0.8188, 0.8215, 0.8789], ["In", 0.098, 0.5686, 0.7172], ["In", 0.6485, 0.6474, 0.944], ["O", 0.021, 0.0009, 0.6334], ["O", 0.5808, 0.1455, 0.8066], ["O", 0.9384, 0.4923, 0.8428], ["O", 0.4767, 0.3721, 0.794], ["In", 0.6498, 0.0032, 0.8823], ["O", 0.077, 0.8103, 0.8483], ["O", 0.8199, 0.1505, 0.8557], ["Sc", 0.8212, 0.0029, 0.947], ["O", 0.6598, 0.8203, 0.6328], ["Sc", 0.9857, 0.1786, 0.82], ["Sc", 0.1807, 0.6844, 0.6558], ["Sc", 0.1723, 0.9984, 0.6521], ["In", 0.8954, 0.3859, 0.7675], ["In", 0.855, 0.513, 0.6551], ["O", 0.1488, 0.8324, 0.9602], ["O", 0.9813, 0.177, 0.6913], ["In", 0.0489, 0.5338, 0.8792], ["O", 0.1658, 0.5033, 0.6813], ["O", 0.817, 0.9936, 0.9051], ["In", 0.3175, 0.292, 0.8737], ["O", 0.0183, 0.5074, 0.633], ["O", 0.7061, 0.5256, 0.685], ["O", 0.5098, 0.4998, 0.6342], ["O", 0.8915, 0.523, 0.7322], ["O", 0.5199, 0.9938, 0.6335], ["In", 0.3347, 0.8343, 0.9333], ["Sc", 0.912, 0.6462, 0.8234], ["In", 0.5953, 0.6576, 0.8275], ["O", 0.8292, 0.8163, 0.6865], ["O", 0.1716, 0.1731, 0.908], ["O", 0.7295, 0.666, 0.7389], ["In", 0.9772, 0.6663, 0.9348]]}, "definitions": "The barrier for holes is the channel's valence edge less the insulator's, and that for electrons is the insulator's conduction edge less the channel's. By our own rule, the glass's valence edge passes over one filled level for every 20 anions, which in oxides usually puts it 0.2 to 0.7 eV under the highest, and with nitrogen can put it further. Its conduction edge passes over up to as many empty levels that are spread over fewer than ten atoms.", "run_times": ["r²SCAN and HSE06 on the channel's crystal (4 atoms): 11 s on 16 vCPUs (Intel Xeon).", "melt, quench and vibrations of the glass with PET-MAD, 6 runs (115 atoms): 2,616 to 2,950 s each on 4 vCPUs (AMD EPYC).", "r²SCAN relaxation of the glass in the DFT code, 6 runs (115 atoms): 189 to 421 s each on 16 vCPUs (AMD EPYC, Intel Xeon).", "levels of the glass in the DFT code, once with HSE06 and twice with dielectric-dependent PBE0, 6 runs (115 atoms): 357 to 938 s each on 16 vCPUs (AMD EPYC, Intel Xeon).", "melt and quench of the insulator on the channel with PET-MAD, 10 runs (297 atoms): 809 to 1,800 s each on 16 vCPUs (AMD EPYC, Intel Xeon).", "r²SCAN relaxation of the stack in the DFT code, 10 runs (387 atoms): 400 to 753 s each on 16 vCPUs (AMD EPYC, Intel Xeon)."]}